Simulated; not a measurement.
{"material": "amorphous Al₇₁Si₂₉ oxynitride with 18% N", "family": "silicate glasses and oxynitrides", "design": {"base": "Al", "second": "Si", "second_percent": 29, "third": null, "third_percent": 0, "fourth": null, "fourth_percent": 0, "nitrogen": 18}, "nominal_atomic_percent": {"Al": 28.3, "N": 10.83, "O": 49.32, "Si": 11.56}, "method": "One cell of this glass, which learned potentials quenched from the melt and DFT then relaxed. One cell's values scatter about the glass's. Springs kept the hot anions from pairing. So fast a quench leaves more disorder than a real glass has, and the composition may really crystallise or unmix. VASP then calculated the cells in r²SCAN+rVV10 at one k-point, without spin. A cell counts as relaxed if no force is over 0.15 eV/Å. A learned potential proposes how the ions follow a strain or a field, and directions in which it slides are pinned. That can leave one cell's modulus a fifth too high. The moduli are Voigt's averages, an upper bound. Neighbours are counted within 1.32 times the cation's usual distance to its three nearest anions, and their means are over the cations. The mean bond length averages each kind of bond's median. The formation energy is from the elements' crystals and molecules, whose runs had their own cutoff and k-meshes, with no correction. The electrons' responses are plain r²SCAN's. The spectrum is of independent electrons on a finer mesh, with the empty bands raised by HSE06's shift. Tauc's line is fitted where α is 30,000 to 200,000 per cm, and no gap is given where it ends well below the cells' lowest transitions. The index is at 633 nm, from ε∞ in a finite field, with that spectrum's dispersion.", "check_against_measurements": {"summary": "Against measurements on dense films and bulk glasses of oxides and oxynitrides, this method's mean error, and its root-mean-square error in a change, were: density 1% low and 5% (45 cases); Young's modulus 18% low and 21% (29 cases); index 1% high and 3% (34 cases); dielectric constant κ 3% low and 37% (76 cases); Tauc gap 13% low and 23% (31 cases, and 1 with no value). Over amorphous materials of all sorts, they were 1% high and 2% for 50 bond lengths, and 1% high and 13% for 53 coordination numbers. No formation energy or thermal conductivity was compared.", "properties": {"density": {"bar": "met", "least_change_taken_as_resolved": "12%"}, "Young's modulus": {"bar": "missed, with an error in a change of 21% (23% among films), against a bar of 11% and 64% for predicting no change", "least_change_taken_as_resolved": "26%"}, "refractive index": {"bar": "missed, with an error in a change of 4.1% among films, against a bar of 3.5% and 19% for predicting no change", "least_change_taken_as_resolved": "7%"}, "dielectric constant κ": {"bar": "missed, with an error in a change of 37% (45% among films), against a bar of 15% and 90% for predicting no change", "least_change_taken_as_resolved": "57%"}, "Tauc gap": {"bar": "missed, with an error in a change of 23%, against a bar of 9% and 39% for predicting no change", "least_change_taken_as_resolved": "26%"}, "mean bond length": {"bar": "missed, with an error in a change of 2.7% among films, against a bar of 2% and 22% for predicting no change", "least_change_taken_as_resolved": "4%"}, "mean coordination number": {"bar": "missed, with an error in a change of 13% (15% among films), against a bar of 10% and 69% for predicting no change", "least_change_taken_as_resolved": "17%"}}}, "atoms_in_the_cell": {"Al": 29, "N": 11, "O": 51, "Si": 12}, "density_g_per_cm3": 3.028, "youngs_modulus_gpa": 145.695, "mean_coordination": 4.512, "mean_bond_length_angstrom": 1.796, "formation_energy_ev_per_atom": -2.742, "static_dielectric_constant": 8.436, "refractive_index": 1.711, "tauc_gap_ev": 5.34, "bulk_modulus_gpa": 119.798, "shear_modulus_gpa": 56.153, "electronic_dielectric_constant": 2.879, "hse06_gap_between_levels_at_gamma_ev": 4.93, "failures": [], "structure_from_the_learned_potential": {"cubic_cell_side_angstrom": 10.485, "positions_angstrom": {"Al": [[8.237, 9.173, 4.434], [10.217, 0.333, 2.491], [6.11, 10.057, 9.023], [4.707, 0.104, 1.406], [6.836, 6.068, 4.609], [8.691, 8.609, 7.351], [8.346, 5.455, 8.168], [1.563, 9.512, 0.473], [3.302, 0.782, 9.463], [10.021, 2.793, 7.408], [0.797, 2.419, 4.54], [9.123, 2.983, 1.041], [4.18, 7.826, 0.55], [7.535, 0.835, 1.072], [7.335, 2.531, 8.855], [0.898, 1.615, 10.058], [8.189, 5.788, 0.451], [8.726, 1.886, 4.106], [5.337, 2.495, 0.529], [4.872, 5.661, 1.888], [6.446, 3.616, 2.791], [1.791, 5.832, 1.65], [5.677, 1.172, 3.88], [7.246, 0.616, 6.166], [9.729, 6.728, 5.571], [2.172, 3.107, 7.583], [5.236, 4.819, 9.608], [5.139, 1.849, 7.453], [4.668, 3.762, 5.625]], "N": [[0.198, 3.153, 0.224], [4.724, 3.042, 3.91], [5.122, 10.06, 3.079], [10.443, 0.776, 4.278], [5.588, 2.953, 9.234], [8.345, 4.458, 1.835], [9.848, 8.56, 5.319], [1.728, 10.301, 9.328], [6.889, 5.941, 9.389], [6.268, 1.848, 2.07], [8.416, 3.646, 7.771]], "O": [[4.591, 0.35, 8.38], [8.644, 10.033, 0.552], [4.285, 5.166, 8.145], [9.97, 9.239, 8.272], [8.583, 2.01, 6.017], [7.661, 9.431, 6.196], [2.023, 2.633, 3.353], [0.269, 8.407, 0.829], [0.358, 5.414, 2.493], [5.526, 7.339, 7.362], [0.474, 5.562, 5.993], [2.913, 6.61, 6.57], [4.018, 7.903, 4.206], [4.282, 6.095, 0.217], [8.82, 6.051, 4.097], [5.111, 5.54, 5.605], [6.993, 0.942, 7.995], [6.088, 5.372, 3.185], [0.774, 4.083, 8.262], [6.743, 7.925, 4.175], [9.457, 5.401, 9.68], [8.973, 1.612, 2.237], [5.569, 0.968, 5.745], [2.776, 4.502, 4.991], [7.319, 8.694, 8.617], [3.398, 9.426, 0.724], [10.399, 1.349, 8.403], [1.683, 6.816, 4.263], [3.875, 1.446, 0.586], [9.891, 3.462, 3.971], [1.533, 5.554, 10.449], [5.527, 4.195, 1.068], [7.406, 3.189, 4.339], [6.103, 0.071, 0.222], [6.097, 3.21, 6.586], [1.194, 10.249, 6.518], [8.043, 2.149, 10.4], [7.578, 0.45, 4.252], [2.391, 2.257, 9.095], [8.886, 6.855, 7.203], [3.695, 2.783, 6.798], [8.299, 7.37, 1.095], [2.535, 7.46, 1.994], [0.892, 0.544, 1.185], [0.944, 2.681, 6.282], [9.225, 9.263, 2.792], [5.209, 8.349, 9.679], [3.231, 4.914, 2.42], [7.587, 5.176, 5.983], [5.232, 7.538, 1.995], [1.722, 9.349, 3.945]], "Si": [[0.534, 9.793, 5.07], [7.617, 3.54, 6.099], [4.448, 6.209, 6.951], [0.445, 4.557, 9.828], [6.266, 7.448, 8.824], [9.477, 4.875, 3.103], [9.202, 8.672, 1.208], [3.205, 3.671, 3.531], [2.523, 7.986, 3.575], [0.613, 10.316, 8.054], [5.334, 8.451, 3.392], [1.96, 5.85, 5.506]]}}, "structure_relaxed_by_dft": {"cubic_cell_side_angstrom": 10.465, "positions_angstrom": {"Al": [[8.214, 9.156, 4.433], [10.188, 0.322, 2.478], [6.102, 10.035, 8.999], [4.709, 0.108, 1.411], [6.799, 6.059, 4.614], [8.687, 8.599, 7.33], [8.334, 5.445, 8.142], [1.567, 9.477, 0.487], [3.305, 0.769, 9.457], [9.987, 2.767, 7.38], [0.798, 2.415, 4.519], [9.118, 2.972, 1.04], [4.176, 7.812, 0.547], [7.522, 0.837, 1.075], [7.314, 2.529, 8.839], [0.907, 1.601, 10.049], [8.161, 5.773, 0.446], [8.708, 1.881, 4.1], [5.33, 2.49, 0.529], [4.871, 5.655, 1.885], [6.457, 3.62, 2.769], [1.791, 5.826, 1.631], [5.648, 1.192, 3.874], [7.221, 0.617, 6.149], [9.703, 6.711, 5.56], [2.149, 3.071, 7.565], [5.221, 4.808, 9.592], [5.123, 1.846, 7.434], [4.642, 3.758, 5.616]], "N": [[0.218, 3.143, 0.235], [4.711, 3.035, 3.897], [5.112, 10.047, 3.082], [10.415, 0.773, 4.267], [5.565, 2.947, 9.212], [8.316, 4.438, 1.834], [9.822, 8.548, 5.33], [1.74, 10.262, 9.318], [6.881, 5.926, 9.367], [6.257, 1.845, 2.066], [8.391, 3.636, 7.756]], "O": [[4.584, 0.347, 8.361], [8.639, 10.02, 0.569], [4.295, 5.165, 8.124], [9.948, 9.22, 8.279], [8.57, 2.008, 6.01], [7.637, 9.413, 6.19], [2.008, 2.644, 3.32], [0.268, 8.372, 0.839], [0.349, 5.414, 2.46], [5.527, 7.344, 7.335], [0.464, 5.539, 5.982], [2.906, 6.613, 6.555], [4.005, 7.879, 4.204], [4.28, 6.083, 0.214], [8.805, 6.046, 4.083], [5.107, 5.537, 5.584], [6.977, 0.947, 7.975], [6.081, 5.364, 3.178], [0.768, 4.06, 8.24], [6.723, 7.909, 4.181], [9.434, 5.375, 9.667], [8.954, 1.609, 2.234], [5.547, 0.975, 5.735], [2.781, 4.494, 4.983], [7.318, 8.682, 8.605], [3.405, 9.414, 0.72], [10.39, 1.339, 8.389], [1.673, 6.791, 4.246], [3.871, 1.446, 0.589], [9.872, 3.458, 3.957], [1.542, 5.552, 10.406], [5.525, 4.188, 1.063], [7.392, 3.176, 4.328], [6.096, 0.08, 0.218], [6.074, 3.211, 6.569], [1.2, 10.221, 6.51], [8.031, 2.151, 10.378], [7.562, 0.451, 4.248], [2.389, 2.237, 9.078], [8.868, 6.847, 7.192], [3.679, 2.778, 6.787], [8.26, 7.352, 1.091], [2.528, 7.455, 1.981], [0.895, 0.532, 1.189], [0.937, 2.662, 6.258], [9.197, 9.234, 2.803], [5.202, 8.335, 9.654], [3.225, 4.922, 2.413], [7.581, 5.172, 5.97], [5.219, 7.527, 1.998], [1.712, 9.331, 3.937]], "Si": [[0.528, 9.776, 5.065], [7.597, 3.535, 6.087], [4.444, 6.213, 6.932], [0.451, 4.542, 9.805], [6.265, 7.434, 8.803], [9.456, 4.871, 3.09], [9.178, 8.643, 1.215], [3.203, 3.668, 3.51], [2.512, 7.968, 3.565], [0.624, 10.283, 8.052], [5.319, 8.442, 3.396], [1.952, 5.837, 5.5]]}}, "run_times": ["melt and quench on the learned potential PET-MAD-S 1.6 (with VASP's single points, to correct its pressure), 6 runs (100 to 103 atoms): 12,759 to 13,403 s each on 4 vCPUs (AMD EPYC).", "r²SCAN+rVV10 relaxation in VASP, 6 runs (100 to 103 atoms): 306 to 726 s each on 16 vCPUs (AMD EPYC).", "r²SCAN response to a field in VASP, 4 runs (100 to 103 atoms): 903 to 1,217 s each on 16 vCPUs (AMD EPYC).", "r²SCAN+rVV10 force constants in VASP, 4 runs (100 to 103 atoms): 422 to 652 s each on 16 vCPUs (AMD EPYC).", "r²SCAN+rVV10 elastic constants in VASP, 6 runs (100 to 103 atoms): 808 to 1,447 s each on 16 vCPUs (AMD EPYC).", "HSE06 levels in VASP, 4 runs (100 to 103 atoms): 109 to 168 s each on 16 vCPUs (AMD EPYC).", "r²SCAN optical spectrum in VASP, 4 runs (100 to 103 atoms): 365 to 742 s each on 16 vCPUs (AMD EPYC)."]}